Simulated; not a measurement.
{"formula": "Cu7Ag", "space_group": "Pmmm", "property": "surface energy and work function", "of": {"face": "(0 1 1)", "termination": "half a plane of Cu, with Cu at 0.48 Å, Cu at 0.79 Å, Cu at 1.26 Å and Ag at 1.65 Å beneath it as cut"}, "method": {"name": "r²SCAN on a slab", "program": "dft", "known_error": "In our r²SCAN tests, work functions were 0.2 eV too low on average and up to 0.7 (37 faces of 16 crystals), and five elements' mean surface energies within 21% of measurement; compounds' are untested."}, "notes": ["The surface stress is rough: in our test on one face of a metal, it went from 0.8 to 1.9 N/m with the mesh and the thickness.", "The cut leaves half of one plane on each side, and a face that ends in a whole plane can have very different values.", "The cut breaks 47.4 Cu–Cu (2.51 to 3.11 Å) and 13.5 Cu–Ag (2.68 Å) bonds per nm², for the two new faces together.", "The slab is bare and stoichiometric. A learned potential (PET-OMat) chose its cut and starting positions, from which r²SCAN relaxed it. A reconstruction may have been missed, and no other thickness was tried."], "structure": {"cell": {"a": 2.634, "b": 3.479, "c": 10.666}, "sites": [["Cu", "1a", 0, 0, 0], ["Cu", "2q", 0, 0, 0.238], ["Cu", "2t", 0.5, 0.5, 0.1186], ["Cu", "2t", 0.5, 0.5, 0.3541], ["Ag", "1c", 0, 0, 0.5]], "relaxed_in": "r²SCAN", "starting_structure": "a calculated one from the Open Quantum Materials Database", "slab": {"atoms": 64, "thickness_A": 13.2, "surface_cell": {"a": 2.63, "b": 22.44, "gamma": 90.0}}}, "values": {"surface_energy_J_per_m2": 1.65, "work_function_eV": 4.41, "tensile_surface_stress_averaged_over_directions_N_per_m": 1.6, "outer_atoms_move_out_from_slab_middle_A": {"Cu": -0.18}}, "ground_state": {"method": "r²SCAN", "program": "dft", "energy_above_hull_meV_per_atom": 50, "magnetic_order": "none"}, "notes_on_the_results": {"notes": ["Another cut of this face gives 1.64 J/m², as the mean of its two sides.", "Another cut of this face gives 1.65 J/m², as the mean of its two sides."]}, "run_times": {"this_property": ["The learned potential PET-OMat, first guess at the structure, which DFT may not use (8 atoms): 7 s on 4 vCPUs (AMD EPYC).", "The learned potential PET-OMat, screening and relaxations of candidate slabs, 4 runs (at most 112 atoms): from 17 s (1 face) to 2.7 min (14 faces) on 16 vCPUs (AMD EPYC), summing to 4.7 min.", "r²SCAN relaxation in a fixed cell (8 atoms, 154 k-points, cell with vacuum, 4 steps): 17 s on 4 vCPUs (AMD EPYC 9R45).", "r²SCAN single point, 3 runs: from 38 s (8 atoms, 336 k-points, cell with vacuum) to 2.5 min (24 atoms, 126 k-points, cell with vacuum) on 4 vCPUs, summing to 4.2 min.", "r²SCAN single point, 6 runs: from 31 s (8 atoms, 2,100 k-points) to 2.4 min (32 atoms, 105 k-points, cell with vacuum) on 16 vCPUs, summing to 7.8 min.", "r²SCAN single point, 2 runs: 79 s (8 atoms, 2,352 k-points) and 80 s (16 atoms, 1,176 k-points) on 4 vCPUs (Intel Xeon).", "r²SCAN relaxation in a fixed cell, 5 runs (cell with vacuum, 4 steps): from 28 s (16 atoms, 84 k-points) to 1.9 min (32 atoms, 56 k-points) on 16 vCPUs, summing to 5.4 min.", "Together these used 5.3 vCPU-hours.", "These runs were for 6 cuts of its faces together."]}}